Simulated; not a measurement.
{"formula": "Co2Si", "space_group": "Pnma", "property": "relaxed structure and ground state", "method": {"name": "LDA", "program": "dft", "in_general": "The crystal is relaxed with density functional theory in a plane-wave PAW code, using LDA, the local density approximation, with spin. DFT starts from a learned potential's guess (PET-MAD or PET-OMat) where that lies near the starting structure, and from the starting structure too where the guess goes far. A few collinear magnetic orders are tried wherever a moment survives, and the relaxation keeps the starting symmetry unless such an order lowers it. All this is at 0 K, for perfectly ordered crystals, without zero-point energy, spin–orbit coupling, a Hubbard U or long-range dispersion forces.", "caveats": ["Its PAW files were made for PBE, and in tests two programs' LDA formation energies typically differed by 0.01 eV per atom, and by 0.02 in oxides."]}, "values": {"volume_Å3_per_atom": 9.98, "density_g_per_cm3": 8.1, "formation_energy_eV_per_atom": -0.584, "band_gap_eV": 0.0, "magnetic_order": "ferromagnetic", "net_spin_moment_μB_per_formula_unit": 0.28, "largest_atomic_spin_moment_μB": 0.19}, "structure": {"cell": {"a": 4.763, "b": 3.635, "c": 6.914}, "sites": [["Co", "4c", 0.0385, 0.25, 0.2188], ["Co", "4c", 0.1728, 0.25, 0.5652], ["Si", "4c", 0.1994, 0.25, 0.8949]], "relaxed_in": "LDA", "starting_structure": "a measured one from the Crystallography Open Database", "before_relaxation": {"space_group": "Pnma", "cell": {"a": 4.918, "b": 3.738, "c": 7.109}, "sites": [["Co", "4c", 0.038, 0.25, 0.218], ["Co", "4c", 0.174, 0.25, 0.562], ["Si", "4c", 0.202, 0.25, 0.889]]}}, "measured": ["Measured at an unlisted temperature: a = 4.918 Å, b = 3.738 Å and c = 7.109 Å (Wyckoff, Crystal Structures, volume 1, 1963; COD 9009209). The relaxed volume is 8.4% smaller. In the measured cell, the relaxed fractional coordinates put every atom within 0.05 Å of its measured place."], "notes_on_the_results": {"notes": ["Relaxed Co₂Si: space group Pnma, 12 atoms in the primitive cell, 9.98 Å³ per atom, 8.10 g/cm³", "Neighbours: Co1 has 5 Si (2 at 2.28, 1 at 2.37 and 2 at 2.52 Å) and 8 Co at 2.42 to 2.62 Å. Co2 has 5 Si at 2.25 to 2.52 Å and 8 Co at 2.48 to 2.62 Å. Si has 10 Co at 2.25 to 2.52 Å. The shortest Si–Si distance is 3.00 Å.", "Formation energy: −0.584 eV per atom, from ferromagnetic hcp Co (space group P6_3/mmc) and Si (space group Fd-3m).", "Magnetism: undecided, since the lowest states are too close to rank with confidence. The results here are for one of them, which is ferromagnetic, with a net moment of 0.28 μB per formula unit (μ₀M = 0.109 T). The moments within atomic spheres, whose radii are about 0.4 of each atom's shortest bond and so grow with it, are Co1 0.19, Co2 0.12 μB. DFT often gives a metal weak moments that the real one lacks, so these may not be real.", "This is the lowest state found from 15 collinear starts. On the structure relaxed from parallel spins, rougher runs with fewer k-points give the states these energies in meV per Co: parallel, 0; no moments, +1.1. With each relaxed and with the full k-points, the best other state lies 1.3 meV per Co higher.", "Band gap (LDA): none, so it is a metal. The density of states at the Fermi level, averaged over about 0.1 eV, is 0.94 per eV per atom. Its spin polarisation is 26%, in favour of the majority spin."]}, "run_times": {"this_calculation": ["LDA single point, 10 runs (12 atoms): from 7 s (280 k-points, light settings) to 33 s (280 k-points, spin-polarised, light settings) on 4 vCPUs (AMD EPYC), summing to 3.1 min.", "LDA single point, 10 runs (spin-polarised): from 7 s to 60 s (both of those: 24 atoms, 144 k-points, light settings) on 16 vCPUs, summing to 3.9 min.", "LDA relaxation, 2 runs (12 atoms): 14 s (700 k-points, 4 steps) and 21 s (320 k-points, spin-polarised, 6 steps) on 16 vCPUs (Intel Xeon).", "LDA single point with band energies (12 atoms, 700 k-points, bands at 308 k-points, spin-polarised): 21 s on 16 vCPUs (AMD EPYC).", "Together these used 90 vCPU-minutes."]}}